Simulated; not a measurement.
{"formula": "TlCrMoF6", "space_group": "C2/c", "property": "magnetic ground state among collinear orders", "method": {"name": "r²SCAN+U (U = 1 eV on Cr and 2.7 eV on Mo)", "program": "dft", "known_error": "On oxides and halides with a U in our tests, it told rightly whether a magnet has a net moment or is an antiferromagnet in 158 of 184, missed measured ordered moments by 0.3 μB on average, and gave an order to 10 of 11 that really have none. Its competing phases and elements may have used any of our builds. Put on one zero, their energies agreed within 0.13 meV per atom in nine of ten, but about one magnetic run in fifty ended in another state."}, "notes": ["The moments are spins alone, and a site's is that within a sphere whose radius is about 0.4 of its atom's shortest bond. That holds only a third to three quarters of a 4d or 5d ion's spin.", "A label such as F2 counts that element's sites, in the structure's order.", "The values with spin–orbit coupling rest on a further run, with no atom moved and the spins started along c. All the others leave it out.", "The gap in r²SCAN+U may be too narrow, but a U on Mo or W can also open a gap in a crystal that is really a metal.", "With a U, an order of the d orbitals can distort a crystal far more than it really does."], "caution": "Some of these results are doubtful; see the notes after them.", "structure": {"cell": {"a": 5.827, "b": 9.451, "c": 11.821, "beta": 91.63}, "sites": [["Tl", "4a", 0, 0, 0], ["Cr", "4e", 0, 0.3235, 0.25], ["Mo", "4e", 0, 0.6583, 0.25], ["F", "8f", 0.1319, 0.4845, 0.3425], ["F", "8f", 0.1566, 0.1945, 0.8506], ["F", "8f", 0.1879, 0.1741, 0.332]], "relaxed_in": "r²SCAN+U (U = 1 eV on Cr and 2.7 eV on Mo)", "starting_structure": "a calculated one from the Alexandria database"}, "values": {"magnetic_order": "antiferromagnetic", "kind_of_order_is_decided_in_this_method": true, "net_moment_μB_per_formula_unit": 0.0, "site_moments_μB": {"Cr": [3.16, -3.16], "Mo": [1.71, -1.71], "F2": [0.06, -0.06]}, "with_spin_orbit": {"sizes_of_spin_moments_μB": {"Cr": 3.16, "Mo": 1.7}}, "without_it_on_the_same_k_points": {"sizes_of_spin_moments_μB": {"Cr": 3.16, "Mo": 1.71}}, "list_of_orders": [{"order": "the ground state's order (spins opposed in all of the Cr–Mo pairs at 3.18 Å, none at 3.31 Å and none at 5.89 Å)", "energy_meV_per_magnetic_atom": -1.1}, {"order": "spins opposed in all of the Cr–Mo pairs at 3.18 Å, none at 3.31 Å and half at 5.89 Å", "energy_meV_per_magnetic_atom": -1.1}, {"order": "spins opposed in all of the Cr–Mo pairs at 3.18 Å, none at 3.31 Å and all at 5.89 Å", "energy_meV_per_magnetic_atom": -1.1}, {"order": "parallel spins", "energy_meV_per_magnetic_atom": 0}, {"order": "Cr opposed to Mo (spins opposed in all of the Cr–Mo pairs at 3.18 Å, all at 3.31 Å and all at 5.89 Å)", "energy_meV_per_magnetic_atom": 12.4}]}, "ground_state": {"method": "r²SCAN+U", "program": "dft", "energy_above_hull_meV_per_atom": 104}, "notes_on_the_results": {"notes": ["By their coarse meshes of k-points, the list's energies can be several meV off.", "The crystal's relaxation began in space group P-31c with 18 atoms in the primitive cell, and didn't keep that symmetry.", "The lowest calculated mixture of competing phases rests on the fitted energy of Mo, with which that metal's compounds are usually off by 0.1 eV for each of its atoms, and seldom by over 0.3. Alloys and other metal-rich compounds of Mo are left out in r²SCAN+U, and one of them might lower the mixture.", "Spins are opposed in all of the Cr–Mo pairs at 3.16 Å and in none at 3.31 Å. The spins form (010) layers 1.6 to 3.2 Å apart, two up and two down.", "This is the lowest state found from 22 collinear starts. The list's distances and energies, per Cr or Mo atom, are from rougher runs with fewer k-points, on the structure relaxed from parallel spins. With the two compared states relaxed and with the full k-points, this state lies 1.6 meV per Cr or Mo atom below parallel spins. The list leaves out further states, from 0.0 up.", "The electrons with a U may settle in several states, and this is the lowest that a search found in this cell. The orbitals with a U have less symmetry than the starting structure, and the atoms were free to follow. A run that starts from free atoms' orbitals, with high parallel spins, ends instead in a metal. That lies 34 meV per atom above the lowest state that a search of the orbitals finds, with both on a starting guess that a learned potential had relaxed and DFT hadn't."]}}